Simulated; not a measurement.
{"formula": "C4H2CdN2O2", "space_group": "C2/c", "property": "band gap under pressure", "method": {"name": "r²SCAN+rVV10, from cells of slightly less and more volume with the shape and atoms relaxed, at 0 K", "program": "dft", "known_error": "In our tests of r²SCAN on nine mostly stiff crystals without moments, the gap's dE/d ln V was on average 1.0 eV from the measured one and its dE/dP 7 meV per GPa, though a soft crystal's error per GPa can be many times that."}, "notes": ["The remaining notes are on the crystal's structure and ground state.", "The gap in r²SCAN+rVV10 is typically 20 to 30% too narrow, by our tests."], "caution": "Some of these results are doubtful; see the notes after them.", "values": {"gap_slope_with_pressure_meV_per_GPa": null, "gap_slope_with_log_volume_eV": null, "least_direct_gap_slope_with_log_volume_eV": -0.53, "hydrostatic_bulk_modulus_GPa": 33.9}, "structure": {"cell": {"a": 12.171, "b": 10.191, "c": 7.573, "beta": 104.77}, "sites": [["Cd", "8f", 0.1336, 0.099, 0.4303], ["C", "8f", 0.0996, 0.1894, 0.9935], ["C", "8f", 0.1089, 0.3285, 0.9888], ["C", "8f", 0.1407, 0.3851, 0.8476], ["C", "8f", 0.1587, 0.3044, 0.7036], ["O", "8f", 0.0673, 0.1276, 0.1222], ["O", "8f", 0.179, 0.3512, 0.5568], ["N", "8f", 0.1227, 0.1176, 0.8606], ["N", "8f", 0.1504, 0.1737, 0.717], ["H", "8f", 0.0903, 0.3859, 0.0981], ["H", "8f", 0.1495, 0.4905, 0.8404]], "relaxed_in": "r²SCAN+rVV10", "starting_structure": "a measured one from the Crystallography Open Database"}, "ground_state": {"method": "r²SCAN+rVV10", "program": "dft", "energy_above_hull_meV_per_atom": 250, "band_gap_eV": 2.24, "magnetic_order": "none"}, "notes_on_the_results": {"notes": ["With 2% less and more volume (steps of 0.02 in ln V), and the shape and atoms relaxed, the pressure changes by +0.73 and −0.62 GPa, which is a bulk modulus of 33.9 GPa. Each 1% of volume changes a by 0.52%, b by 0.65% and c by −0.23%, and the angles too.", "The r²SCAN+rVV10 gap changes by +19 meV when squeezed and by −10 meV when stretched. Those make no single slope. The squeezed side alone gives a dE/d ln V of −0.97 eV and the stretched side −0.49, and neither counts as a result.", "The least direct gap changes by +14 meV when squeezed and by −7 meV when stretched, so its dE/d ln V is −0.53 eV and its dE/dP is 15.6 meV per GPa. The two sides differ, so that slope is rough.", "A slope of under 1 eV in the volume is within the method's error, so even its sign is unsure."]}, "run_times": {"this_property": ["r²SCAN+rVV10 relaxation in a fixed cell, 9 runs (44 atoms, 105 k-points): from 28 s (2 steps) to 69 s (8 steps) on 16 vCPUs (AMD EPYC), summing to 7.0 min.", "r²SCAN+rVV10 single point with band energies, 3 runs (44 atoms, 24 k-points, bands at 33 k-points): 9 to 13 s each on 16 vCPUs (AMD EPYC), summing to 34 s.", "Together these used 2.0 vCPU-hours."]}}